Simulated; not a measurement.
{"material": "amorphous Sc₀.₇Hf₀.₃O₁N₀.₄₃ on 4H-SiC", "family": "amorphous insulators on GaN and silicon carbide", "design": {"channel": "4H-SiC", "host": "Sc", "guest": "Hf", "share": 0.3, "nitrogen": 0.3}, "what": "one periodic stack of amorphous Sc₀.₇Hf₀.₃O₁N₀.₄₃ and 4H-SiC(0001), with two interfaces", "formula": "Hf12Sc28C120H24N20O48Si120", "method": "Quenched from the melt with the learned potential PET-MAD, and partly relaxed in r²SCAN with the channel's inner planes held. The barriers use this stack's line-up, HSE06 edges for the channel, and dielectric-dependent PBE0 edges for the vibrating glass. The channel is two mirrored halves, whose backs are capped with hydrogen and face each other across a gap.", "check_against_measurements": {"summary": "Barriers for holes were compared with 18 photoemission values from three groups, mostly of simple oxides on GaN. A change of insulator within one group's values was 0.63 eV off, against 1.03 eV for predicting no change, but among the metal oxides alone it was hardly better than predicting no change. Barriers for electrons failed the same check (1.6 eV off, no better than no change), and oxynitrides, the interface's own dipole and the other properties are unchecked.", "properties": {"barrier for holes": {"bar": "missed, with an error in a change of 0.63 eV, where 0.5 was allowed and predicting no change gives 1.03", "least_change_taken_as_resolved": "0.65 eV"}}, "failed": {"barrier for electrons": "an error in a change of 1.63 eV, against a bar of 0.50 and 1.60 for predicting no change"}}, "known_limit": "Against 12 measured cases on GaN and SiC, ten of this method's conduction edges were within about 0.8 eV, as often high as low. MgO's was about 3 eV too low, and that of an oxide of Al and Ti 1.5 eV too high. So a change in the barrier for electrons between insulators was no better than predicting none.", "caveats": ["By our own rule, a cell is partly crystallised if its cations' strongest Bragg peak is over half a perfect crystal's. Glassy ones have 0.15 to 0.4 of it, and some lie between.", "The hybrid's gaps of these glasses can miss those of real films by about 2 eV either way. Silica's is 9.9 eV against a measured 8.9 (Afanas'ev and Stesmans, 2000), and MgO's barriers on GaN are 2.3 eV for holes and 0.1 for electrons, against a measured 1.2 and 2.8 (Supardan and colleagues, 2019)."], "quench_ps": 13.8, "partly_crystallised": false, "strongest_bragg_peak_of_the_cations": 0.458, "barriers_ev": {"electrons": -0.038, "holes": 1.127}, "r2scan_gap_at_one_k_point_ev": 1.81, "largest_force_left_ev_angstrom": 0.089, "structure_from_learned_potential": {"lattice_angstrom": [[9.228, 5.328, 0.0], [-9.228, 5.328, 0.0], [0.0, 0.0, 43.899]], "sites_fractional": [["Si", 0.998, 0.5001, 0.6259], ["Si", 0.1655, 0.8347, 0.6239], ["Si", 0.9992, 0.0019, 0.6254], ["Si", 0.1652, 0.3346, 0.625], ["Si", 0.3335, 0.6698, 0.625], ["Si", 0.331, 0.1677, 0.6224], ["Si", 0.5009, 0.505, 0.6218], ["Si", 0.6664, 0.8375, 0.6256], ["Si", 0.4988, 0.0015, 0.6255], ["Si", 0.6671, 0.3353, 0.6265], ["Si", 0.8328, 0.6668, 0.624], ["Si", 0.833, 0.1686, 0.6256], ["C", 0.1654, 0.6671, 0.6106], ["C", 0.3326, 0.001, 0.6099], ["C", 0.1647, 0.1675, 0.6097], ["C", 0.3324, 0.5027, 0.6099], ["C", 0.4997, 0.8354, 0.6105], ["C", 0.5001, 0.3356, 0.6101], ["C", 0.6684, 0.6713, 0.6099], ["C", 0.8327, 0.0022, 0.6107], ["C", 0.666, 0.1679, 0.611], ["C", 0.8329, 0.5009, 0.6103], ["C", 0.9989, 0.8344, 0.6106], ["C", 0.9984, 0.3345, 0.6107], ["Si", 0.1663, 0.6665, 0.5673], ["Si", 0.3333, 0.9999, 0.5669], ["Si", 0.1658, 0.1667, 0.567], ["Si", 0.3327, 0.5005, 0.5669], ["Si", 0.5001, 0.8339, 0.5674], ["Si", 0.5003, 0.3336, 0.5669], ["Si", 0.6673, 0.6679, 0.5668], ["Si", 0.8331, 0.0007, 0.5675], ["Si", 0.6668, 0.1669, 0.5676], ["Si", 0.8333, 0.4999, 0.5673], ["Si", 0.9997, 0.8334, 0.5672], ["Si", 0.9993, 0.3333, 0.5675], ["C", 0.1667, 0.5, 0.5527], ["C", 0.3333, 0.8333, 0.5527], ["C", 0.1667, 1.0, 0.5527], ["C", 0.3333, 0.3333, 0.5527], ["C", 0.5, 0.6667, 0.5527], ["C", 0.5, 0.1667, 0.5527], ["C", 0.6667, 0.5, 0.5527], ["C", 0.8333, 0.8333, 0.5527], ["C", 0.6667, 1.0, 0.5527], ["C", 0.8333, 0.3333, 0.5527], ["C", 0.0, 0.6667, 0.5527], ["C", 0.0, 0.1667, 0.5527], ["Si", 0.1667, 0.5, 0.5095], ["Si", 0.3333, 0.8333, 0.5095], ["Si", 0.1667, 1.0, 0.5095], ["Si", 0.3333, 0.3333, 0.5095], ["Si", 0.5, 0.6667, 0.5095], ["Si", 0.5, 0.1667, 0.5095], ["Si", 0.6667, 0.5, 0.5095], ["Si", 0.8333, 0.8333, 0.5095], ["Si", 0.6667, 1.0, 0.5095], ["Si", 0.8333, 0.3333, 0.5095], ["Si", 0.0, 0.6667, 0.5095], ["Si", 0.0, 0.1667, 0.5095], ["C", 0.1667, 0.6667, 0.4952], ["C", 0.3333, 0.0, 0.4952], ["C", 0.1667, 0.1667, 0.4952], ["C", 0.3333, 0.5, 0.4952], ["C", 0.5, 0.8333, 0.4952], ["C", 0.5, 0.3333, 0.4952], ["C", 0.6667, 0.6667, 0.4952], ["C", 0.8333, 0.0, 0.4952], ["C", 0.6667, 0.1667, 0.4952], ["C", 0.8333, 0.5, 0.4952], ["C", 0.0, 0.8333, 0.4952], ["C", 0.0, 0.3333, 0.4952], ["Si", 0.1667, 0.6667, 0.4522], ["Si", 0.3333, 0.0, 0.4522], ["Si", 0.1667, 0.1667, 0.4522], ["Si", 0.3333, 0.5, 0.4522], ["Si", 0.5, 0.8333, 0.4522], ["Si", 0.5, 0.3333, 0.4522], ["Si", 0.6667, 0.6667, 0.4522], ["Si", 0.8333, 0.0, 0.4522], ["Si", 0.6667, 0.1667, 0.4522], ["Si", 0.8333, 0.5, 0.4522], ["Si", 0.0, 0.8333, 0.4522], ["Si", 0.0, 0.3333, 0.4522], ["C", 1.0, 0.5, 0.438], ["C", 0.1667, 0.8333, 0.438], ["C", 0.0, 0.0, 0.438], ["C", 0.1667, 0.3333, 0.438], ["C", 0.3333, 0.6667, 0.438], ["C", 0.3333, 0.1667, 0.438], ["C", 0.5, 0.5, 0.438], ["C", 0.6667, 0.8333, 0.438], ["C", 0.5, 1.0, 0.438], ["C", 0.6667, 0.3333, 0.438], ["C", 0.8333, 0.6667, 0.438], ["C", 0.8333, 0.1667, 0.438], ["Si", 1.0, 0.5, 0.3948], ["Si", 0.1667, 0.8333, 0.3948], ["Si", 0.0, 0.0, 0.3948], ["Si", 0.1667, 0.3333, 0.3948], ["Si", 0.3333, 0.6667, 0.3948], ["Si", 0.3333, 0.1667, 0.3948], ["Si", 0.5, 0.5, 0.3948], ["Si", 0.6667, 0.8333, 0.3948], ["Si", 0.5, 1.0, 0.3948], ["Si", 0.6667, 0.3333, 0.3948], ["Si", 0.8333, 0.6667, 0.3948], ["Si", 0.8333, 0.1667, 0.3948], ["C", 0.1667, 0.6667, 0.3805], ["C", 0.3333, 0.0, 0.3805], ["C", 0.1667, 0.1667, 0.3805], ["C", 0.3333, 0.5, 0.3805], ["C", 0.5, 0.8333, 0.3805], ["C", 0.5, 0.3333, 0.3805], ["C", 0.6667, 0.6667, 0.3805], ["C", 0.8333, 0.0, 0.3805], ["C", 0.6667, 0.1667, 0.3805], ["C", 0.8333, 0.5, 0.3805], ["C", 0.0, 0.8333, 0.3805], ["C", 0.0, 0.3333, 0.3805], ["H", 0.1667, 0.6667, 0.3561], ["H", 0.3333, 0.0, 0.3561], ["H", 0.1667, 0.1667, 0.3561], ["H", 0.3333, 0.5, 0.3561], ["H", 0.5, 0.8333, 0.3561], ["H", 0.5, 0.3333, 0.3561], ["H", 0.6667, 0.6667, 0.3561], ["H", 0.8333, 0.0, 0.3561], ["H", 0.6667, 0.1667, 0.3561], ["H", 0.8333, 0.5, 0.3561], ["H", 0.0, 0.8333, 0.3561], ["H", 0.0, 0.3333, 0.3561], ["Si", 0.9982, 0.5023, 0.9996], ["Si", 0.1669, 0.8375, 0.0032], ["Si", 0.9988, 0.0003, 0.0004], ["Si", 0.164, 0.3385, 0.9989], ["Si", 0.3324, 0.6678, 0.0003], ["Si", 0.3321, 0.1695, 0.0003], ["Si", 0.4977, 0.4994, 0.9985], ["Si", 0.6673, 0.8336, 0.999], ["Si", 0.5005, 0.0016, 0.0007], ["Si", 0.663, 0.3314, 0.999], ["Si", 0.8281, 0.6621, 0.0016], ["Si", 0.834, 0.1687, 0.9981], ["C", 0.1665, 0.669, 0.0146], ["C", 0.3346, 0.0039, 0.0148], ["C", 0.1643, 0.1684, 0.0135], ["C", 0.3325, 0.5015, 0.0138], ["C", 0.5006, 0.8339, 0.0137], ["C", 0.4979, 0.3344, 0.0143], ["C", 0.6639, 0.6663, 0.014], ["C", 0.8329, 0.0008, 0.0134], ["C", 0.6672, 0.1667, 0.014], ["C", 0.8305, 0.4983, 0.0143], ["C", 0.9966, 0.8328, 0.0146], ["C", 0.998, 0.3351, 0.014], ["Si", 0.1666, 0.6664, 0.0576], ["Si", 0.3344, 0.0015, 0.0578], ["Si", 0.1662, 0.1674, 0.0571], ["Si", 0.3332, 0.5, 0.057], ["Si", 0.5006, 0.8334, 0.0572], ["Si", 0.4996, 0.3336, 0.0571], ["Si", 0.6657, 0.6664, 0.0572], ["Si", 0.8332, 0.0004, 0.057], ["Si", 0.6672, 0.1669, 0.057], ["Si", 0.8325, 0.499, 0.0573], ["Si", 0.999, 0.8333, 0.0579], ["Si", 0.9994, 0.3334, 0.057], ["C", 0.1667, 0.5, 0.0716], ["C", 0.3333, 0.8333, 0.0716], ["C", 0.1667, 1.0, 0.0716], ["C", 0.3333, 0.3333, 0.0716], ["C", 0.5, 0.6667, 0.0716], ["C", 0.5, 0.1667, 0.0716], ["C", 0.6667, 0.5, 0.0716], ["C", 0.8333, 0.8333, 0.0716], ["C", 0.6667, 1.0, 0.0716], ["C", 0.8333, 0.3333, 0.0716], ["C", 0.0, 0.6667, 0.0716], ["C", 0.0, 0.1667, 0.0716], ["Si", 0.1667, 0.5, 0.1147], ["Si", 0.3333, 0.8333, 0.1147], ["Si", 0.1667, 1.0, 0.1147], ["Si", 0.3333, 0.3333, 0.1147], ["Si", 0.5, 0.6667, 0.1147], ["Si", 0.5, 0.1667, 0.1147], ["Si", 0.6667, 0.5, 0.1147], ["Si", 0.8333, 0.8333, 0.1147], ["Si", 0.6667, 1.0, 0.1147], ["Si", 0.8333, 0.3333, 0.1147], ["Si", 0.0, 0.6667, 0.1147], ["Si", 0.0, 0.1667, 0.1147], ["C", 0.1667, 0.6667, 0.1291], ["C", 0.3333, 0.0, 0.1291], ["C", 0.1667, 0.1667, 0.1291], ["C", 0.3333, 0.5, 0.1291], ["C", 0.5, 0.8333, 0.1291], ["C", 0.5, 0.3333, 0.1291], ["C", 0.6667, 0.6667, 0.1291], ["C", 0.8333, 0.0, 0.1291], ["C", 0.6667, 0.1667, 0.1291], ["C", 0.8333, 0.5, 0.1291], ["C", 0.0, 0.8333, 0.1291], ["C", 0.0, 0.3333, 0.1291], ["Si", 0.1667, 0.6667, 0.1721], ["Si", 0.3333, 0.0, 0.1721], ["Si", 0.1667, 0.1667, 0.1721], ["Si", 0.3333, 0.5, 0.1721], ["Si", 0.5, 0.8333, 0.1721], ["Si", 0.5, 0.3333, 0.1721], ["Si", 0.6667, 0.6667, 0.1721], ["Si", 0.8333, 0.0, 0.1721], ["Si", 0.6667, 0.1667, 0.1721], ["Si", 0.8333, 0.5, 0.1721], ["Si", 0.0, 0.8333, 0.1721], ["Si", 0.0, 0.3333, 0.1721], ["C", 1.0, 0.5, 0.1863], ["C", 0.1667, 0.8333, 0.1863], ["C", 0.0, 0.0, 0.1863], ["C", 0.1667, 0.3333, 0.1863], ["C", 0.3333, 0.6667, 0.1863], ["C", 0.3333, 0.1667, 0.1863], ["C", 0.5, 0.5, 0.1863], ["C", 0.6667, 0.8333, 0.1863], ["C", 0.5, 1.0, 0.1863], ["C", 0.6667, 0.3333, 0.1863], ["C", 0.8333, 0.6667, 0.1863], ["C", 0.8333, 0.1667, 0.1863], ["Si", 1.0, 0.5, 0.2294], ["Si", 0.1667, 0.8333, 0.2294], ["Si", 0.0, 0.0, 0.2294], ["Si", 0.1667, 0.3333, 0.2294], ["Si", 0.3333, 0.6667, 0.2294], ["Si", 0.3333, 0.1667, 0.2294], ["Si", 0.5, 0.5, 0.2294], ["Si", 0.6667, 0.8333, 0.2294], ["Si", 0.5, 1.0, 0.2294], ["Si", 0.6667, 0.3333, 0.2294], ["Si", 0.8333, 0.6667, 0.2294], ["Si", 0.8333, 0.1667, 0.2294], ["C", 0.1667, 0.6667, 0.2438], ["C", 0.3333, 0.0, 0.2438], ["C", 0.1667, 0.1667, 0.2438], ["C", 0.3333, 0.5, 0.2438], ["C", 0.5, 0.8333, 0.2438], ["C", 0.5, 0.3333, 0.2438], ["C", 0.6667, 0.6667, 0.2438], ["C", 0.8333, 0.0, 0.2438], ["C", 0.6667, 0.1667, 0.2438], ["C", 0.8333, 0.5, 0.2438], ["C", 0.0, 0.8333, 0.2438], ["C", 0.0, 0.3333, 0.2438], ["H", 0.1667, 0.6667, 0.2682], ["H", 0.3333, 0.0, 0.2682], ["H", 0.1667, 0.1667, 0.2682], ["H", 0.3333, 0.5, 0.2682], ["H", 0.5, 0.8333, 0.2682], ["H", 0.5, 0.3333, 0.2682], ["H", 0.6667, 0.6667, 0.2682], ["H", 0.8333, 0.0, 0.2682], ["H", 0.6667, 0.1667, 0.2682], ["H", 0.8333, 0.5, 0.2682], ["H", 0.0, 0.8333, 0.2682], ["H", 0.0, 0.3333, 0.2682], ["O", 0.5131, 0.6735, 0.7219], ["Sc", 0.6875, 0.5308, 0.8064], ["Sc", 0.1701, 0.495, 0.8136], ["N", 0.6447, 0.3165, 0.9608], ["O", 0.3619, 0.8178, 0.8978], ["N", 0.6651, 0.8358, 0.6652], ["N", 0.1789, 0.3192, 0.782], ["O", 0.6704, 0.6569, 0.841], ["Sc", 0.5353, 0.3486, 0.7462], ["Sc", 0.8182, 0.995, 0.931], ["N", 0.8432, 0.015, 0.8413], ["O", 0.0023, 0.511, 0.9627], ["N", 0.6748, 0.3402, 0.6649], ["Sc", 0.6745, 0.6873, 0.754], ["Sc", 0.5016, 0.9872, 0.8731], ["Sc", 0.1591, 0.1861, 0.9379], ["O", 0.6762, 0.8469, 0.7815], ["Sc", 0.6565, 0.1716, 0.69], ["O", 0.0174, 0.5, 0.7855], ["O", 0.1702, 0.84, 0.6618], ["N", 0.1717, 0.3374, 0.6637], ["Hf", 0.6756, 0.8372, 0.8269], ["O", 0.5058, 0.8486, 0.8397], ["N", 0.0067, 0.6567, 0.7225], ["Hf", 0.3465, 0.5276, 0.7512], ["O", 0.1868, 0.6669, 0.8378], ["O", 0.6774, 0.8325, 0.9612], ["O", 0.1617, 0.48, 0.9012], ["O", 0.8238, 0.3297, 0.718], ["O", 0.0039, 0.9919, 0.9611], ["Hf", 0.6627, 0.6635, 0.6883], ["O", 0.507, 0.6417, 0.9037], ["Sc", 0.342, 0.3429, 0.6806], ["N", 0.5176, 0.1745, 0.903], ["O", 0.4765, 0.1564, 0.7203], ["O", 0.3381, 0.3376, 0.7271], ["Sc", 0.9909, 0.1608, 0.8133], ["Hf", 0.1757, 0.3069, 0.8728], ["O", 0.4899, 0.9918, 0.9626], ["O", 0.6753, 0.1808, 0.848], ["N", 0.8358, 0.165, 0.9588], ["O", 0.8283, 0.6616, 0.9633], ["Sc", 0.0274, 0.349, 0.6915], ["Hf", 0.4909, 0.3201, 0.9342], ["O", 0.3303, 0.675, 0.9621], ["Sc", 0.4946, 0.8349, 0.6915], ["O", 0.9848, 0.1702, 0.7196], ["Hf", 0.9901, 0.8011, 0.938], ["Sc", 0.9869, 0.8077, 0.7462], ["O", 0.823, 0.8292, 0.7202], ["O", 0.3203, 0.8493, 0.7178], ["O", 0.6832, 0.3454, 0.7816], ["Sc", 0.3361, 0.0061, 0.7538], ["Sc", 0.858, 0.3464, 0.7632], ["O", 0.5049, 0.5136, 0.6601], ["Sc", 0.9898, 0.362, 0.9348], ["Hf", 0.1482, 0.6499, 0.7543], ["N", 0.3176, 0.3254, 0.9062], ["Sc", 0.6587, 0.6615, 0.9324], ["N", 0.4915, 0.0009, 0.6649], ["Hf", 0.3295, 0.8288, 0.8098], ["Hf", 0.6659, 0.3319, 0.8779], ["O", 0.0014, 0.1723, 0.9043], ["Sc", 0.6687, 0.0037, 0.7608], ["Sc", 0.3279, 0.0101, 0.6861], ["O", 0.8323, 0.3268, 0.9006], ["O", 0.3212, 0.1702, 0.9621], ["Sc", 0.6566, 0.1589, 0.9363], ["N", 0.9985, 0.5041, 0.6653], ["O", 0.1567, 0.0163, 0.736], ["O", 0.1717, 0.1831, 0.8381], ["O", 0.3271, 0.1681, 0.6605], ["N", 0.5501, 0.3569, 0.8388], ["N", 0.6731, 0.5244, 0.7204], ["Sc", 0.839, 0.1614, 0.8707], ["O", 0.3357, 0.6814, 0.6627], ["O", 0.0172, 0.3206, 0.8432], ["Sc", 0.3349, 0.5157, 0.9324], ["O", 0.8514, 0.8305, 0.9138], ["O", 0.6418, 0.4845, 0.9025], ["O", 0.8356, 0.1683, 0.6643], ["O", 0.3275, 0.4684, 0.844], ["Sc", 0.3187, 0.8332, 0.9403], ["Sc", 0.3441, 0.3235, 0.8101], ["N", 0.1627, 0.3487, 0.9598], ["N", 0.4979, 0.4999, 0.9594], ["O", 0.8207, 0.6575, 0.6624], ["O", 0.3857, 0.1875, 0.7829], ["O", 0.1687, 0.8521, 0.9655], ["N", 0.5177, 0.5007, 0.7786], ["O", 0.8406, 0.1664, 0.7801], ["O", 0.9929, 0.9994, 0.6623], ["O", 0.3848, 0.0102, 0.8376], ["O", 0.0907, 0.7391, 0.9102], ["Hf", 0.1457, 0.195, 0.7438], ["O", 0.6844, 0.0221, 0.9019], ["Sc", 0.5129, 0.5201, 0.8697], ["Sc", 0.8499, 0.9994, 0.6902], ["Sc", 0.1634, 0.6741, 0.6876], ["N", 0.3195, 0.6539, 0.7829], ["N", 0.1819, 0.5129, 0.7239], ["O", 0.8352, 0.699, 0.7797], ["Sc", 0.1756, 0.6571, 0.8822], ["Hf", 0.5378, 0.1839, 0.8137], ["Hf", 0.8275, 0.4996, 0.6932], ["N", 0.1873, 0.8334, 0.7784], ["O", 0.6644, 0.0015, 0.7161], ["O", 0.5015, 0.0076, 0.7821]]}, "structure_after_r2scan": {"lattice_angstrom": [[9.228, 5.328, 0.0], [-9.228, 5.328, 0.0], [0.0, 0.0, 43.899]], "sites_fractional": [["Si", 0.0001, 0.5, 0.6257], ["Si", 0.167, 0.8346, 0.6237], ["Si", 0.0006, 0.0007, 0.625], ["Si", 0.1675, 0.3337, 0.6247], ["Si", 0.3352, 0.6693, 0.6246], ["Si", 0.3323, 0.1671, 0.6225], ["Si", 0.502, 0.5037, 0.6217], ["Si", 0.6679, 0.836, 0.6255], ["Si", 0.5007, 0.0006, 0.6253], ["Si", 0.6689, 0.3343, 0.6263], ["Si", 0.8342, 0.6654, 0.6238], ["Si", 0.8351, 0.1676, 0.6253], ["C", 0.1673, 0.6673, 0.6105], ["C", 0.3341, 0.0009, 0.6099], ["C", 0.166, 0.1665, 0.6096], ["C", 0.334, 0.5024, 0.6098], ["C", 0.5013, 0.8346, 0.6104], ["C", 0.5013, 0.3347, 0.6102], ["C", 0.6696, 0.6699, 0.6099], ["C", 0.8341, 0.0014, 0.6106], ["C", 0.668, 0.1671, 0.6109], ["C", 0.8344, 0.5003, 0.6102], ["C", 1.0, 0.8334, 0.6105], ["C", 0.0002, 0.3338, 0.6107], ["Si", 0.1665, 0.6664, 0.5673], ["Si", 0.3336, 0.9999, 0.5669], ["Si", 0.166, 0.1664, 0.5669], ["Si", 0.333, 0.5004, 0.5669], ["Si", 0.5005, 0.8337, 0.5673], ["Si", 0.5006, 0.3334, 0.5669], ["Si", 0.6674, 0.6677, 0.5668], ["Si", 0.8332, 0.0003, 0.5674], ["Si", 0.6671, 0.1666, 0.5676], ["Si", 0.8336, 0.4997, 0.5673], ["Si", 0.9999, 0.8332, 0.5671], ["Si", 0.9997, 0.3332, 0.5674], ["C", 0.1667, 0.5, 0.5527], ["C", 0.3333, 0.8333, 0.5527], ["C", 0.1667, 1.0, 0.5527], ["C", 0.3333, 0.3333, 0.5527], ["C", 0.5, 0.6667, 0.5527], ["C", 0.5, 0.1667, 0.5527], ["C", 0.6667, 0.5, 0.5527], ["C", 0.8333, 0.8333, 0.5527], ["C", 0.6667, 1.0, 0.5527], ["C", 0.8333, 0.3333, 0.5527], ["C", 0.0, 0.6667, 0.5527], ["C", 0.0, 0.1667, 0.5527], ["Si", 0.1667, 0.5, 0.5095], ["Si", 0.3333, 0.8333, 0.5095], ["Si", 0.1667, 1.0, 0.5095], ["Si", 0.3333, 0.3333, 0.5095], ["Si", 0.5, 0.6667, 0.5095], ["Si", 0.5, 0.1667, 0.5095], ["Si", 0.6667, 0.5, 0.5095], ["Si", 0.8333, 0.8333, 0.5095], ["Si", 0.6667, 1.0, 0.5095], ["Si", 0.8333, 0.3333, 0.5095], ["Si", 0.0, 0.6667, 0.5095], ["Si", 0.0, 0.1667, 0.5095], ["C", 0.1667, 0.6667, 0.4952], ["C", 0.3333, 0.0, 0.4952], ["C", 0.1667, 0.1667, 0.4952], ["C", 0.3333, 0.5, 0.4952], ["C", 0.5, 0.8333, 0.4952], ["C", 0.5, 0.3333, 0.4952], ["C", 0.6667, 0.6667, 0.4952], ["C", 0.8333, 0.0, 0.4952], ["C", 0.6667, 0.1667, 0.4952], ["C", 0.8333, 0.5, 0.4952], ["C", 0.0, 0.8333, 0.4952], ["C", 0.0, 0.3333, 0.4952], ["Si", 0.1667, 0.6667, 0.4522], ["Si", 0.3333, 0.0, 0.4522], ["Si", 0.1667, 0.1667, 0.4522], ["Si", 0.3333, 0.5, 0.4522], ["Si", 0.5, 0.8333, 0.4522], ["Si", 0.5, 0.3333, 0.4522], ["Si", 0.6667, 0.6667, 0.4522], ["Si", 0.8333, 0.0, 0.4522], ["Si", 0.6667, 0.1667, 0.4522], ["Si", 0.8333, 0.5, 0.4522], ["Si", 0.0, 0.8333, 0.4522], ["Si", 0.0, 0.3333, 0.4522], ["C", 1.0, 0.5, 0.438], ["C", 0.1667, 0.8333, 0.438], ["C", 0.0, 0.0, 0.438], ["C", 0.1667, 0.3333, 0.438], ["C", 0.3333, 0.6667, 0.438], ["C", 0.3333, 0.1667, 0.438], ["C", 0.5, 0.5, 0.438], ["C", 0.6667, 0.8333, 0.438], ["C", 0.5, 1.0, 0.438], ["C", 0.6667, 0.3333, 0.438], ["C", 0.8333, 0.6667, 0.438], ["C", 0.8333, 0.1667, 0.438], ["Si", 1.0, 0.5, 0.3948], ["Si", 0.1667, 0.8333, 0.3948], ["Si", 0.0, 0.0, 0.3948], ["Si", 0.1667, 0.3333, 0.3948], ["Si", 0.3333, 0.6667, 0.3948], ["Si", 0.3333, 0.1667, 0.3948], ["Si", 0.5, 0.5, 0.3948], ["Si", 0.6667, 0.8333, 0.3948], ["Si", 0.5, 1.0, 0.3948], ["Si", 0.6667, 0.3333, 0.3948], ["Si", 0.8333, 0.6667, 0.3948], ["Si", 0.8333, 0.1667, 0.3948], ["C", 0.1667, 0.6667, 0.3805], ["C", 0.3333, 0.0, 0.3805], ["C", 0.1667, 0.1667, 0.3805], ["C", 0.3333, 0.5, 0.3805], ["C", 0.5, 0.8333, 0.3805], ["C", 0.5, 0.3333, 0.3805], ["C", 0.6667, 0.6667, 0.3805], ["C", 0.8333, 0.0, 0.3805], ["C", 0.6667, 0.1667, 0.3805], ["C", 0.8333, 0.5, 0.3805], ["C", 0.0, 0.8333, 0.3805], ["C", 0.0, 0.3333, 0.3805], ["H", 0.1667, 0.6667, 0.3561], ["H", 0.3333, 0.0, 0.3561], ["H", 0.1667, 0.1667, 0.3561], ["H", 0.3333, 0.5, 0.3561], ["H", 0.5, 0.8333, 0.3561], ["H", 0.5, 0.3333, 0.3561], ["H", 0.6667, 0.6667, 0.3561], ["H", 0.8333, 0.0, 0.3561], ["H", 0.6667, 0.1667, 0.3561], ["H", 0.8333, 0.5, 0.3561], ["H", 0.0, 0.8333, 0.3561], ["H", 0.0, 0.3333, 0.3561], ["Si", 0.9981, 0.5001, 0.9995], ["Si", 0.1666, 0.8347, 0.0029], ["Si", 0.9988, 0.9972, 0.0001], ["Si", 0.1641, 0.3362, 0.9988], ["Si", 0.3321, 0.6654, 0.0002], ["Si", 0.3318, 0.1665, 0.0003], ["Si", 0.4982, 0.4972, 0.9985], ["Si", 0.6673, 0.8311, 0.9989], ["Si", 0.4998, 0.9983, 0.0007], ["Si", 0.6631, 0.3284, 0.9988], ["Si", 0.8282, 0.6593, 0.0014], ["Si", 0.8344, 0.1661, 0.998], ["C", 0.1664, 0.6668, 0.0145], ["C", 0.3342, 0.0013, 0.0148], ["C", 0.1642, 0.166, 0.0134], ["C", 0.3328, 0.4997, 0.0137], ["C", 0.5004, 0.8315, 0.0137], ["C", 0.498, 0.3318, 0.0142], ["C", 0.6644, 0.6645, 0.014], ["C", 0.8332, 0.9984, 0.0133], ["C", 0.6668, 0.1638, 0.0139], ["C", 0.8306, 0.4961, 0.0143], ["C", 0.9967, 0.8304, 0.0145], ["C", 0.9982, 0.3333, 0.014], ["Si", 0.1665, 0.666, 0.0575], ["Si", 0.3342, 0.0009, 0.0577], ["Si", 0.166, 0.1669, 0.057], ["Si", 0.3332, 0.4998, 0.057], ["Si", 0.5005, 0.8329, 0.0571], ["Si", 0.4996, 0.3332, 0.0571], ["Si", 0.6657, 0.6659, 0.0571], ["Si", 0.8333, 0.9999, 0.0569], ["Si", 0.6671, 0.1663, 0.0569], ["Si", 0.8324, 0.4985, 0.0572], ["Si", 0.9989, 0.8327, 0.0578], ["Si", 0.9993, 0.3331, 0.0569], ["C", 0.1667, 0.5, 0.0716], ["C", 0.3333, 0.8333, 0.0716], ["C", 0.1667, 1.0, 0.0716], ["C", 0.3333, 0.3333, 0.0716], ["C", 0.5, 0.6667, 0.0716], ["C", 0.5, 0.1667, 0.0716], ["C", 0.6667, 0.5, 0.0716], ["C", 0.8333, 0.8333, 0.0716], ["C", 0.6667, 1.0, 0.0716], ["C", 0.8333, 0.3333, 0.0716], ["C", 0.0, 0.6667, 0.0716], ["C", 0.0, 0.1667, 0.0716], ["Si", 0.1667, 0.5, 0.1147], ["Si", 0.3333, 0.8333, 0.1147], ["Si", 0.1667, 1.0, 0.1147], ["Si", 0.3333, 0.3333, 0.1147], ["Si", 0.5, 0.6667, 0.1147], ["Si", 0.5, 0.1667, 0.1147], ["Si", 0.6667, 0.5, 0.1147], ["Si", 0.8333, 0.8333, 0.1147], ["Si", 0.6667, 1.0, 0.1147], ["Si", 0.8333, 0.3333, 0.1147], ["Si", 0.0, 0.6667, 0.1147], ["Si", 0.0, 0.1667, 0.1147], ["C", 0.1667, 0.6667, 0.1291], ["C", 0.3333, 0.0, 0.1291], ["C", 0.1667, 0.1667, 0.1291], ["C", 0.3333, 0.5, 0.1291], ["C", 0.5, 0.8333, 0.1291], ["C", 0.5, 0.3333, 0.1291], ["C", 0.6667, 0.6667, 0.1291], ["C", 0.8333, 0.0, 0.1291], ["C", 0.6667, 0.1667, 0.1291], ["C", 0.8333, 0.5, 0.1291], ["C", 0.0, 0.8333, 0.1291], ["C", 0.0, 0.3333, 0.1291], ["Si", 0.1667, 0.6667, 0.1721], ["Si", 0.3333, 0.0, 0.1721], ["Si", 0.1667, 0.1667, 0.1721], ["Si", 0.3333, 0.5, 0.1721], ["Si", 0.5, 0.8333, 0.1721], ["Si", 0.5, 0.3333, 0.1721], ["Si", 0.6667, 0.6667, 0.1721], ["Si", 0.8333, 0.0, 0.1721], ["Si", 0.6667, 0.1667, 0.1721], ["Si", 0.8333, 0.5, 0.1721], ["Si", 0.0, 0.8333, 0.1721], ["Si", 0.0, 0.3333, 0.1721], ["C", 1.0, 0.5, 0.1863], ["C", 0.1667, 0.8333, 0.1863], ["C", 0.0, 0.0, 0.1863], ["C", 0.1667, 0.3333, 0.1863], ["C", 0.3333, 0.6667, 0.1863], ["C", 0.3333, 0.1667, 0.1863], ["C", 0.5, 0.5, 0.1863], ["C", 0.6667, 0.8333, 0.1863], ["C", 0.5, 1.0, 0.1863], ["C", 0.6667, 0.3333, 0.1863], ["C", 0.8333, 0.6667, 0.1863], ["C", 0.8333, 0.1667, 0.1863], ["Si", 1.0, 0.5, 0.2294], ["Si", 0.1667, 0.8333, 0.2294], ["Si", 0.0, 0.0, 0.2294], ["Si", 0.1667, 0.3333, 0.2294], ["Si", 0.3333, 0.6667, 0.2294], ["Si", 0.3333, 0.1667, 0.2294], ["Si", 0.5, 0.5, 0.2294], ["Si", 0.6667, 0.8333, 0.2294], ["Si", 0.5, 1.0, 0.2294], ["Si", 0.6667, 0.3333, 0.2294], ["Si", 0.8333, 0.6667, 0.2294], ["Si", 0.8333, 0.1667, 0.2294], ["C", 0.1667, 0.6667, 0.2438], ["C", 0.3333, 0.0, 0.2438], ["C", 0.1667, 0.1667, 0.2438], ["C", 0.3333, 0.5, 0.2438], ["C", 0.5, 0.8333, 0.2438], ["C", 0.5, 0.3333, 0.2438], ["C", 0.6667, 0.6667, 0.2438], ["C", 0.8333, 0.0, 0.2438], ["C", 0.6667, 0.1667, 0.2438], ["C", 0.8333, 0.5, 0.2438], ["C", 0.0, 0.8333, 0.2438], ["C", 0.0, 0.3333, 0.2438], ["H", 0.1667, 0.6667, 0.2682], ["H", 0.3333, 0.0, 0.2682], ["H", 0.1667, 0.1667, 0.2682], ["H", 0.3333, 0.5, 0.2682], ["H", 0.5, 0.8333, 0.2682], ["H", 0.5, 0.3333, 0.2682], ["H", 0.6667, 0.6667, 0.2682], ["H", 0.8333, 0.0, 0.2682], ["H", 0.6667, 0.1667, 0.2682], ["H", 0.8333, 0.5, 0.2682], ["H", 0.0, 0.8333, 0.2682], ["H", 0.0, 0.3333, 0.2682], ["O", 0.5165, 0.6715, 0.7219], ["Sc", 0.6921, 0.5254, 0.8064], ["Sc", 0.1714, 0.4891, 0.8135], ["N", 0.6466, 0.3122, 0.9606], ["O", 0.361, 0.8128, 0.8979], ["N", 0.6675, 0.8343, 0.6651], ["N", 0.1846, 0.319, 0.7827], ["O", 0.6732, 0.6512, 0.8408], ["Sc", 0.5396, 0.3445, 0.7464], ["Sc", 0.821, 0.9905, 0.9311], ["N", 0.843, 0.0101, 0.8411], ["O", 0.0016, 0.5075, 0.9626], ["N", 0.6785, 0.3375, 0.6648], ["Sc", 0.6796, 0.6834, 0.7536], ["Sc", 0.5038, 0.9815, 0.8734], ["Sc", 0.1599, 0.182, 0.938], ["O", 0.6786, 0.8399, 0.7817], ["Sc", 0.6621, 0.169, 0.6895], ["O", 0.0201, 0.4935, 0.7848], ["O", 0.1736, 0.84, 0.6615], ["N", 0.1774, 0.3364, 0.6633], ["Hf", 0.6767, 0.8304, 0.827], ["O", 0.5083, 0.8423, 0.8399], ["N", 0.0106, 0.6543, 0.7222], ["Hf", 0.3522, 0.5251, 0.7516], ["O", 0.1868, 0.6608, 0.8378], ["O", 0.6777, 0.8292, 0.9611], ["O", 0.1642, 0.4755, 0.901], ["O", 0.8253, 0.3275, 0.718], ["O", 0.0034, 0.9875, 0.9609], ["Hf", 0.6661, 0.6614, 0.6878], ["O", 0.5066, 0.6361, 0.9036], ["Sc", 0.3461, 0.3426, 0.6812], ["N", 0.5207, 0.1701, 0.903], ["O", 0.4788, 0.1526, 0.7202], ["O", 0.3389, 0.3312, 0.7275], ["Sc", 0.9941, 0.1552, 0.8137], ["Hf", 0.1773, 0.301, 0.8728], ["O", 0.4896, 0.987, 0.9627], ["O", 0.6772, 0.1759, 0.8483], ["N", 0.8378, 0.1619, 0.9587], ["O", 0.8271, 0.6565, 0.9632], ["Sc", 0.0337, 0.3484, 0.6909], ["Hf", 0.4919, 0.3157, 0.9345], ["O", 0.3302, 0.6713, 0.962], ["Sc", 0.4973, 0.8315, 0.6916], ["O", 0.9915, 0.1703, 0.7188], ["Hf", 0.9888, 0.7934, 0.9379], ["Sc", 0.9912, 0.8042, 0.7462], ["O", 0.827, 0.8258, 0.7202], ["O", 0.3226, 0.8471, 0.7173], ["O", 0.6865, 0.3384, 0.7818], ["Sc", 0.3397, 0.0034, 0.754], ["Sc", 0.8601, 0.3391, 0.7631], ["O", 0.5066, 0.5118, 0.66], ["Sc", 0.9905, 0.3589, 0.9348], ["Hf", 0.1503, 0.6443, 0.7538], ["N", 0.318, 0.3191, 0.9064], ["Sc", 0.6588, 0.6576, 0.9324], ["N", 0.4947, 0.9988, 0.6647], ["Hf", 0.3305, 0.8225, 0.81], ["Hf", 0.6685, 0.3276, 0.8783], ["O", 0.0027, 0.1659, 0.9043], ["Sc", 0.671, 0.9967, 0.761], ["Sc", 0.3335, 0.0102, 0.6859], ["O", 0.8353, 0.3226, 0.9004], ["O", 0.3218, 0.1664, 0.9622], ["Sc", 0.6567, 0.1524, 0.9369], ["N", 0.0016, 0.5031, 0.6651], ["O", 0.1566, 0.0145, 0.7383], ["O", 0.1736, 0.1763, 0.8382], ["O", 0.3308, 0.1685, 0.6606], ["N", 0.5519, 0.3513, 0.8389], ["N", 0.6721, 0.5189, 0.7195], ["Sc", 0.8404, 0.1558, 0.8708], ["O", 0.3383, 0.681, 0.6624], ["O", 0.0185, 0.313, 0.8433], ["Sc", 0.3355, 0.5125, 0.9326], ["O", 0.8516, 0.8245, 0.9137], ["O", 0.6416, 0.4786, 0.9027], ["O", 0.8391, 0.1667, 0.664], ["O", 0.33, 0.4615, 0.8443], ["Sc", 0.319, 0.8298, 0.9404], ["Sc", 0.3474, 0.3177, 0.8107], ["N", 0.1628, 0.3445, 0.9597], ["N", 0.4983, 0.4962, 0.9592], ["O", 0.8227, 0.6547, 0.6622], ["O", 0.3893, 0.1821, 0.7834], ["O", 0.1681, 0.8471, 0.9652], ["N", 0.5232, 0.4959, 0.7783], ["O", 0.8479, 0.1599, 0.779], ["O", 0.995, 0.998, 0.6619], ["O", 0.3879, 0.0045, 0.8377], ["O", 0.0876, 0.7312, 0.9099], ["Hf", 0.1474, 0.1936, 0.7445], ["O", 0.6861, 0.0165, 0.9021], ["Sc", 0.5152, 0.5148, 0.8697], ["Sc", 0.8546, 0.9976, 0.6902], ["Sc", 0.1673, 0.6756, 0.6868], ["N", 0.3225, 0.6489, 0.7832], ["N", 0.1881, 0.5091, 0.7236], ["O", 0.8383, 0.6907, 0.779], ["Sc", 0.1763, 0.6518, 0.8823], ["Hf", 0.5405, 0.1774, 0.814], ["Hf", 0.8307, 0.4964, 0.6931], ["N", 0.1909, 0.8274, 0.7782], ["O", 0.6679, 0.9989, 0.7163], ["O", 0.5049, 0.0025, 0.7821]]}, "definitions": "The barrier for holes is the channel's valence edge less the insulator's, and that for electrons is the insulator's conduction edge less the channel's. By our own rule, the glass's valence edge passes over one filled level for every 20 anions, which in oxides usually puts it 0.2 to 0.7 eV under the highest, and with nitrogen can put it further. Its conduction edge passes over up to as many empty levels that are spread over fewer than ten atoms.", "run_times": ["r²SCAN and HSE06 on the channel's crystal (8 atoms): 8 s on 16 vCPUs (Intel Xeon).", "melt, quench and vibrations of the glass with PET-MAD, 6 runs (107 atoms): 1,738 to 2,647 s each on 4 vCPUs (AMD EPYC).", "r²SCAN relaxation of the glass in the DFT code, 6 runs (107 atoms): 257 to 616 s each on 16 vCPUs (Intel Xeon).", "levels of the glass in the DFT code, once with HSE06 and twice with dielectric-dependent PBE0, 6 runs (107 atoms): 509 to 854 s each on 16 vCPUs (Intel Xeon).", "melt and quench of the insulator on the channel with PET-MAD, 10 runs (276 atoms): 766 to 2,178 s each on 16 vCPUs (AMD EPYC, Intel Xeon).", "r²SCAN relaxation of the stack in the DFT code, 10 runs (372 atoms): 337 to 952 s each on 16 vCPUs (Intel Xeon)."]}